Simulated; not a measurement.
{"title": "Diffusion of Cd through HfC, by C vacancies", "series": ["Cd in conducting carbides, on a non-metal's site", "Guests in HfC, on the C site"], "method": "Plane-wave PAW DFT in our DFT code, in a neutral periodic cell of the ideal crystal, of fixed size, at 0 K, with no zero-point energy or spin–orbit coupling. The learned potential PET-OMat-S 1.0 proposed starting structures, and gives none of the values. r²SCAN relaxed them with quicker settings: a 2×2×2 k-mesh, a smearing of 0.2 eV, coarser grids, larger cores for a host's late metals, and plane waves that fade out around 390 eV. r²SCAN's energies are single points at those structures, on a 5×5×5 mesh (interpolated from a coarser one) with that cutoff at 390 eV and a search for lower electronic and magnetic states, and are extrapolated from a smearing of 0.1 eV to none. PBEsol, RPBE and optB86b-vdW gave single points on the coarse mesh, with spin only where r²SCAN has moments and with those structures stretched to each one's own lattice, and take r²SCAN's correction for the mesh.", "search": "The potential found 10 forms and tried 71 paths between them. r²SCAN then made 9 relaxations, screened the saddles that could matter by single points, and made 2 climbing-image elastic bands, from bent starts. No saddle's vibrations were calculated. The search allows one vacancy, within 6.0 Å of the guest, and at most one host atom on a wrong site, so it leaves out clusters of vacancies. This is diffusion through the perfect lattice, while in a real film grain boundaries are often much faster.", "definitions": "The migration barrier is the highest saddle of the lowest path found on which the guest can travel without end, over the defect's lowest form. The pair has to travel as a whole, so the vacancy must also get round the guest, or leave it and come back. A binding energy is positive where the two attract. The activation energies are the highest saddle over the lone guest on its site, with and without the cost of making the vacancy, and hold at low temperature while few guests are paired. But where a vacancy costs less than the binding energy, most guests on these sites are paired in equilibrium, so the one with equilibrium vacancies counts from the pair, and equals the migration barrier. Clusters aren't allowed for. A guest that prefers another sort of site has to pay that difference too. A removed host atom goes to a reservoir at either of two limits. Each is where the host meets that pure element (hexagonal close-packed Hf; diamond) or, if that comes first, where the other element's vacancies cost nothing. Each method has its own limits, which are named as in r²SCAN. These are outer bounds, which ignore antisites, the host's other compounds and any that the guest would form. A relaxation volume is by how much the defect would swell a free crystal, and directions are on the conventional cell's three axes.", "known_errors": "Against measurements, the main method's activation energies with equilibrium vacancies, taken at a pure element's chemical potential or midway between the two and not at these records' narrower limits, were 51% off on average (2.25 eV, and at worst 101% too high, for Mo in MoSi₂) for 10 cases in TiC, ZrC, NbC, NiAl, MoSi₂, TiSi₂, CoSi₂ and TiN, and 9 were too high. That misses our mark for the values. The other functionals erred alike. The cell's size and the search's limits explain a part. The rest, which wasn't tested, is probably that real samples are off stoichiometry, and diffuse by clusters of defects or along boundaries. So diffusion in a real film may be many decades faster. The barrier wasn't checked apart from the other terms. In tests, a final mesh 1.6 times as dense moved 9 barriers by 0.01 eV on average (0.4% of their size, and 0.03 eV at most), and 21 vacancies' formation energies by 0.03 eV on average (1.4% of their size, and 0.13 eV at most). Cells of twice the size moved 14 barriers by 0.09 eV on average (3.0% of their size, and 0.39 eV at most), and 12 vacancies' formation energies by 0.07 eV on average (2.3% of their size, and 0.29 eV at most). VASP in our DFT code's place moved 7 barriers by 0.01 eV on average (0.3% of their size, and 0.02 eV at most), and 4 vacancies' formation energies by 0.01 eV on average (0.3% of their size, and 0.02 eV at most). The search can miss a lower path or form. Of 53 routes that a test searched again, twice as hard and with other potentials, 4 ended with a saddle or a resting form over 0.1 eV lower, and 2 with one that much higher, by up to 23% of the barrier. Binding energies are less sure in proportion. The denser mesh moved 7 of them by 0.03 eV on average (9% of their size, and 0.06 eV at most), and the larger cells moved 10 by 0.04 eV (10%, and 0.14 eV at most).", "host": {"name": "HfC", "structure": "rock salt", "space_group": "Fm-3m (225)", "r²SCAN lattice constants, Å": [4.641, 4.641, 4.641], "r²SCAN bulk modulus, GPa": 245, "supercell": "128 sites, at least 13.13 Å from their images", "formation energy, eV per atom": {"r²SCAN": -1.14, "PBEsol": -1.0, "RPBE": -0.97, "optB86b-vdW": -1.05}, "r²SCAN mean Bader charges, e": {"Hf": 2.07, "C": -2.07}, "r²SCAN chemical potentials, in eV from the pure elements'": {"Hf-rich (where C vacancies cost nothing)": {"Hf": -0.84, "C": -1.44}, "C-rich": {"Hf": -2.28, "C": 0.0}}}, "values": {"migration barrier, eV": {"r²SCAN": 3.88, "PBEsol": 3.7, "RPBE": 3.57, "optB86b-vdW": 3.79}, "vacancy's formation energy, eV": {"against pure C": {"r²SCAN": 1.44, "PBEsol": 1.22, "RPBE": 1.12, "optB86b-vdW": 1.42}, "Hf-rich (where C vacancies cost nothing)": {"r²SCAN": 0.0, "PBEsol": 0.0, "RPBE": 0.0, "optB86b-vdW": 0.0}, "C-rich": {"r²SCAN": 1.44, "PBEsol": 1.22, "RPBE": 1.12, "optB86b-vdW": 1.42}}, "activation energy with equilibrium vacancies, eV": {"Hf-rich (where C vacancies cost nothing)": {"r²SCAN": 3.88, "PBEsol": 3.7, "RPBE": 3.57, "optB86b-vdW": 3.79}, "C-rich": {"r²SCAN": 5.18, "PBEsol": 4.77, "RPBE": 4.54, "optB86b-vdW": 5.06}}, "binding energy of the lowest pair, eV": {"r²SCAN": 0.15, "PBEsol": 0.15, "RPBE": 0.15, "optB86b-vdW": 0.15}, "activation energy at a fixed concentration of vacancies, eV": {"r²SCAN": 3.73, "PBEsol": 3.55, "RPBE": 3.42, "optB86b-vdW": 3.64}, "r²SCAN binding energy of a pair 5.68 Å apart, eV": 0.15, "the path's highest hop that moves the guest": {"in which": "the guest moves 3.1 Å", "its top over the lowest pair, eV": {"r²SCAN": 2.28, "PBEsol": 2.4, "RPBE": 2.24, "optB86b-vdW": 2.45}}, "directions": "That barrier is for travel in all three dimensions.", "agreement": "r²SCAN, PBEsol, RPBE and optB86b-vdW put the migration barrier from 3.57 to 3.88 eV, a spread of 8% of r²SCAN's value."}, "rates": {"about": "Each is log₁₀ of a rate in s⁻¹, as ν exp(−E/kT) with that functional's energy. ν is 19 THz, the frequency in a sine-shaped well of the limiting hop's r²SCAN height, length and mass. That leaves out the entropy and the number of equivalent hops, which can add two or more decades, and an error of 0.1 eV is 0.75 decades at 400 °C.", "one pair's passages over the highest saddle": {"100 °C": {"r²SCAN": -39.2, "PBEsol": -36.7, "RPBE": -35.0, "optB86b-vdW": -37.9}, "400 °C": {"r²SCAN": -15.8, "PBEsol": -14.4, "RPBE": -13.5, "optB86b-vdW": -15.1}, "800 °C": {"r²SCAN": -5.0, "PBEsol": -4.1, "RPBE": -3.5, "optB86b-vdW": -4.5}}}, "the lowest form, in r²SCAN": {"form": "The guest is on a site of C, 0.02 Å from its centre. Empty site: C (5.7 Å from the guest).", "guest's nearest atoms' distances, Å": {"Hf": [2.59, 2.59, 2.59, 2.59, 2.59, 2.6], "C": [3.27, 3.27, 3.28, 3.28, 3.28, 3.28, 3.28, 3.29, 3.29, 3.29, 3.3, 3.3]}, "guest's moment, μB": 0.0, "relaxation volume, Å³": 17.8, "atoms around the guest (x y z from it, Å)": "Hf 0.01 0.01 2.59; Hf -2.59 0.00 -0.02; Hf 0.00 -2.59 -0.02; Hf 2.59 -0.01 -0.04; Hf -0.01 2.59 -0.04; Hf 0.00 0.00 -2.60; C 0.00 -2.32 2.30; C -2.32 0.00 2.30; C 2.32 0.01 2.31; C 0.01 2.32 2.31; C 2.32 2.32 0.00; C -2.32 -2.32 -0.02; C -2.32 2.32 -0.02; C 2.32 -2.32 -0.02; C -2.32 0.00 -2.34; C 0.00 -2.32 -2.34; C 0.00 2.32 -2.34; C 2.32 0.00 -2.34"}, "the highest saddle, in r²SCAN": {"on a hop in which": "an atom of C moves 2.06 Å", "that atom's nearest atoms' distances, Å": {"C": [1.99], "Hf": [2.11, 2.15, 2.23], "Cd": [2.29]}, "guest's nearest atoms' distances, Å": {"C": [2.29], "Hf": [2.57, 2.59, 2.59, 2.6, 2.6, 2.61]}, "guest's Bader charge, e": -0.46, "guest's Bader volume, Å³": 17.4, "guest's moment, μB": 0.0, "relaxation volume, Å³": 23.1, "atoms around the guest (x y z from it, Å)": "C 1.59 1.44 0.81; Hf -0.15 2.57 -0.03; Hf -0.07 -0.04 -2.59; Hf -0.08 -0.08 2.58; Hf 2.58 -0.24 -0.10; Hf -0.07 -2.60 -0.01; Hf -2.61 -0.02 0.01; C 2.19 0.12 2.18; C -0.05 2.29 -2.26; C 2.26 -0.02 -2.32; C -0.06 -2.30 2.34; C -2.36 2.30 0.02; C 2.27 -2.41 -0.01; C -0.06 -2.36 -2.33; C -2.37 -0.01 2.33; C -2.38 -0.03 -2.32; C -2.39 -2.36 0.01"}, "path": {"about": "Energies here are r²SCAN's with the quicker settings, over form A, which is the lowest with the final ones. These hops can be repeated without end, and each round advances the guest by 1.64 Å along [1 1 0] on average.", "forms": {"A": {"energy, eV": 0.0, "form": "The guest is on a site of C, 0.02 Å from its centre. Empty site: C (5.7 Å from the guest)."}, "B": {"energy, eV": 0.17, "form": "The guest is on a site of C, 0.09 Å from its centre. Empty site: C (3.2 Å from the guest)."}, "C": {"energy, eV": 3.36, "form": "The guest is on a site of C, 0.05 Å from its centre. Empty or shared sites: C (3.3 Å from the guest), C (3.3 Å from the guest). An atom of C (2.2 Å from the guest) lies off the sites, 1.51 Å from an atom of C."}}, "hops": [{"from": "B", "to": "C", "in which": "an atom of C moves 2.06 Å", "top, eV": 3.84}, {"from": "C", "to": "B", "in which": "an atom of C moves 2.06 Å", "top, eV": 3.84}, {"from": "B", "to": "B", "in which": "the guest moves 3.1 Å", "top, eV": 2.32}]}, "run_times": ["r²SCAN relaxation of the perfect supercell, in our DFT code (128 atoms): 133 s on 16 vCPUs (AMD EPYC).", "r²SCAN single points at the full cutoff, on the fine mesh with a search for lower electronic states, and on the coarse mesh, in our DFT code, 2 runs (127 to 128 atoms): 614 to 695 s each on 32 vCPUs (AMD EPYC).", "single points in PBEsol, RPBE, optB86b-vdW, in our DFT code, 2 runs (127 to 128 atoms): 283 to 339 s each on 8 vCPUs (AMD EPYC).", "relaxations of a reference crystal or molecule in each functional, in our DFT code, 8 runs (2 to 8 atoms): 4 to 20 s each on 8 vCPUs (AMD EPYC, AMD EPYC 9755, Intel Xeon 6975P-C).", "a search for forms and paths with the learned potential PET-OMat-S 1.0, which only proposes structures (127 atoms): 1,042 s on 8 vCPUs (AMD EPYC).", "a stretch of the search for the lowest path, which is many r²SCAN relaxations and elastic bands, in our DFT code (127 atoms): 74 s on one H100.", "r²SCAN single points at the full cutoff, on the fine mesh with a search for lower electronic states, and on the coarse mesh, in our DFT code, 4 runs (127 to 128 atoms): 37 to 39 s each on one H100.", "single points in PBEsol, RPBE, optB86b-vdW, in our DFT code, 2 runs (127 to 128 atoms): 11 to 36 s each on one H100.", "a search for single sites' forms with the learned potential PET-OMat-S 1.0, which only proposes structures, 2 runs (127 to 128 atoms): 85 to 535 s each on 4 vCPUs (AMD EPYC).", "r²SCAN relaxations of one site, in our DFT code, 2 runs (127 to 128 atoms): 105 to 157 s each on 8 vCPUs (AMD EPYC, AMD EPYC 9755)."]}